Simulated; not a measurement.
{"formula": "Cu2ZrF8", "space_group": "I222", "property": "band gap and magnetic moments under pressure", "method": {"name": "r²SCAN, from cells of slightly less and more volume with the shape and atoms relaxed, at 0 K", "program": "dft", "known_error": "In our tests of r²SCAN on nine mostly stiff crystals without moments, the gap's dE/d ln V was on average 1.0 eV from the measured one and its dE/dP 7 meV per GPa, though a soft crystal's error per GPa can be many times that, and those tests say nothing of a magnet's slopes."}, "notes": ["The remaining notes are on the crystal's structure and ground state.", "r²SCAN can choose the wrong magnetic order, or give one to a crystal that really has none."], "caution": "Some of these results are doubtful; see the notes after them.", "values": {"gap_slope_with_pressure_meV_per_GPa": null, "gap_slope_with_log_volume_eV": null, "least_direct_gap_slope_with_log_volume_eV": 4.52, "log_moment_slope_with_log_volume": 0.0, "hydrostatic_bulk_modulus_GPa": 19.7}, "structure": {"cell": {"a": 5.182, "b": 5.413, "c": 9.883}, "sites": [["Cu", "4i", 0, 0, 0.268], ["Zr", "2b", 0.5, 0, 0], ["F", "8k", 0.1698, 0.1973, 0.6022], ["F", "8k", 0.2203, 0.1415, 0.8642]], "relaxed_in": "r²SCAN", "starting_structure": "a calculated one from the Alexandria database"}, "ground_state": {"method": "r²SCAN", "program": "dft", "energy_above_hull_meV_per_atom": 38, "band_gap_eV": 2.09, "magnetic_order": "antiferromagnetic"}, "notes_on_the_results": {"notes": ["With 2% less and more volume (steps of 0.02 in ln V), and the shape and atoms relaxed, in the same magnetic order, the pressure changes by +0.49 and −0.30 GPa, which is a bulk modulus of 19.7 GPa. Each 1% of volume changes a by 1.07%, b by 0.09% and c by −0.16%.", "The r²SCAN gap changes by −93 meV when squeezed and by +84 meV when stretched. Those make no single slope, as the bottom of the conduction bands moves to another k-point when stretched. The squeezed side alone gives a dE/d ln V of 4.66 eV and the stretched side 4.21, and neither counts as a result.", "The least direct gap changes by −94 meV when squeezed and by +87 meV when stretched, so its dE/d ln V is 4.52 eV and its dE/dP is −229.2 meV per GPa.", "The integral of the spin density's size, which is 0.19 μB per atom, changes by −0.02% when squeezed and by −0.02% when stretched, so d ln m/d ln V is 0.00.", "Its elastic constants give a hydrostatic bulk modulus of 17.7 GPa instead, so the modulus and any slopes are rough.", "The remaining notes are on the crystal's structure and ground state.", "Without a U, the gap in r²SCAN of a compound with moments on an open d shell can be several times too narrow."]}, "run_times": {"this_property": ["r²SCAN relaxation in a fixed cell, 8 runs (22 atoms, 144 k-points, spin-polarised): from 98 s (2 steps) to 4.5 min (7 steps) on 16 vCPUs, summing to 26 min.", "r²SCAN single point with band energies, 3 runs (22 atoms, 144 k-points, bands at 24 k-points, spin-polarised): 22 to 83 s each on 16 vCPUs, summing to 2.3 min.", "Together these used 7.4 vCPU-hours."]}}